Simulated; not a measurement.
{"formula": "FeRh2Ir2", "space_group": "Immm", "property": "magnetic ground state among collinear orders", "method": {"name": "r²SCAN", "program": "dft", "known_error": "On metals of V to Ni other than oxides and halides in our tests, it told rightly whether a magnet has a net moment or is an antiferromagnet in 82 of 96, made strong magnets' net moments 14% too large on average, and gave moments to 13 of 22 that have no magnetic order. Its competing phases and elements may have used any of our builds. Put on one zero, their energies agreed within 0.13 meV per atom in nine of ten, but about one magnetic run in fifty ended in another state."}, "notes": ["The moments are spins alone, and a site's is that within a sphere whose radius is about 0.4 of its atom's shortest bond.", "The values with spin–orbit coupling rest on a further run, with no atom moved and the spins started along c. All the others leave it out.", "r²SCAN puts the magnetic metals Cr, Fe and Co too low in energy beside many of their compounds, so one that has been made can seem unstable, most of all where that element is among its competing phases.", "Plain r²SCAN's moments in the antiferromagnetic metals that we tested were about right where the measured ones are large, but 1 to 2 μB too high where those are about 2 μB or less. Plain r²SCAN also gives moments, small or large, to many metals that have no magnetic order."], "caution": "Some of these results are doubtful; see the notes after them.", "values": {"magnetic_order": "antiferromagnetic", "kind_of_order_is_decided_in_this_method": true, "net_moment_μB_per_formula_unit": 0.0, "site_moments_μB": {"Fe": [3.09, -3.09], "Rh": [0.21, -0.21]}, "with_spin_orbit": {"sizes_of_spin_moments_μB": {"Fe": 3.07, "Rh": 0.2}}, "without_it_on_the_same_k_points": {"sizes_of_spin_moments_μB": {"Fe": 3.09, "Rh": 0.21}}, "list_of_orders": [{"order": "the ground state's order (spins opposed in all of the Fe–Fe pairs at 2.69 Å, none at 3.76 Å and half at 7.12 Å)", "energy_meV_per_magnetic_atom": -43}, {"order": "spins opposed in none of the Fe–Fe pairs at 2.69 Å, none at 3.76 Å and all at 7.12 Å", "energy_meV_per_magnetic_atom": -35}, {"order": "spins opposed in half of the Fe–Fe pairs at 2.69 Å, none at 3.76 Å and 3/4 at 7.12 Å", "energy_meV_per_magnetic_atom": -33}, {"order": "spins opposed in half of the Fe–Fe pairs at 2.69 Å, none at 3.76 Å and 1/4 at 7.12 Å", "energy_meV_per_magnetic_atom": -24}, {"order": "parallel spins", "energy_meV_per_magnetic_atom": 0}]}, "structure": {"cell": {"a": 2.71, "b": 3.728, "c": 13.499}, "sites": [["Fe", "2a", 0, 0, 0], ["Rh", "4i", 0, 0, 0.1992], ["Ir", "4i", 0, 0, 0.4031]], "relaxed_in": "r²SCAN", "starting_structure": "a calculated one from the Alexandria database"}, "ground_state": {"method": "r²SCAN", "program": "dft", "energy_above_hull_meV_per_atom": 55}, "notes_on_the_results": {"notes": ["By their coarse meshes of k-points, the list's energies can be several meV off.", "Spins are opposed in all of the Fe–Fe pairs at 2.71 Å and in none at 3.73 Å. The spins form alternating (101) layers, 2.7 Å apart.", "This is the lowest state found from nine collinear starts. The list's distances and energies, per Fe, are from rougher runs with fewer k-points, on the structure relaxed from parallel spins. With the two compared states relaxed and with the full k-points, this state lies 44 meV per Fe below parallel spins. The list leaves out further states, from −22 up.", "By our own fit to the orders' energies, the couplings compete. So a non-collinear order, which this search leaves out, may be lower."]}}